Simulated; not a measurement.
{"formula": "Zr2CuSi2", "space_group": "C2/m", "property": "Bader charges", "method": {"name": "r²SCAN, with Bader's analysis of the density", "program": "our DFT code", "known_error": "In our tests on over 100 crystals, our DFT code's and VASP's mean charges of an element differed by 0.01 e in the median, and by about 0.3 e at most, in perchlorates, where our DFT code's match a calculation with all the electrons."}, "notes": ["Sites are numbered by element in the order of the structure's list, and are given only where an element's atoms differ by 0.05 e or more.", "A Bader charge is not an oxidation state: in a salt it's usually smaller, and in an alloy it also counts how the atoms share the space.", "Our own script averages the atoms' charges, and gives any maximum of the density on a bond between two like atoms of a non-metal or metalloid to those atoms.", "Electrons between the atoms, as in an electride, count as an atom's unless the density has a maximum there."], "values": {"mean_charges_e": {"Zr": 1.39, "Cu": -0.64, "Si": -1.07}, "charges_of_unlike_sites_e": {"Zr1": 1.43, "Zr2": 1.36, "Si1": -0.78, "Si2": -1.37}, "mean_basin_volumes_Å3": {"Zr": 14.9, "Cu": 14.3, "Si": 18.8}}, "structure": {"cell": {"a": 9.976, "b": 3.858, "c": 9.591, "beta": 117.71}, "sites": [["Zr", "4i", 0.0052, 0, 0.1756], ["Zr", "4i", 0.1928, 0, 0.6054], ["Cu", "4i", 0.2857, 0, 0.1512], ["Si", "4i", 0.3593, 0, 0.9346], ["Si", "4i", 0.477, 0, 0.6119]], "relaxed_in": "r²SCAN", "starting_structure": "a calculated one from the Alexandria database"}, "ground_state": {"method": "r²SCAN", "program": "our DFT code", "energy_above_hull_meV_per_atom": 7, "magnetic_order": "none"}, "run_times": {"this_property": ["Our DFT code, r²SCAN single point with Bader charges (10 atoms, 540 k-points): 14 s on 16 vCPUs (AMD EPYC)."]}}